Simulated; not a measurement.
{"formula": "Pd5Au4", "space_group": "C2/m", "property": "Bader charges", "method": {"name": "r²SCAN, with Bader's analysis of the density", "program": "our DFT code", "known_error": "In our tests on over 100 crystals, our DFT code's and VASP's mean charges of an element differed by 0.01 e in the median, and by about 0.3 e at most, in perchlorates, where our DFT code's match a calculation with all the electrons."}, "notes": ["A Bader charge is not an oxidation state: in a salt it's usually smaller, and in an alloy it also counts how the atoms share the space.", "Our own script averages the atoms' charges, and gives any maximum of the density on a bond between two like atoms of a non-metal or metalloid to those atoms.", "Electrons between the atoms, as in an electride, count as an atom's unless the density has a maximum there.", "The values leave out spin–orbit coupling."], "values": {"mean_charges_e": {"Pd": 0.07, "Au": -0.09}, "mean_basin_volumes_Å3": {"Pd": 15.1, "Au": 17.2}}, "structure": {"cell": {"a": 8.986, "b": 3.99, "c": 8.498, "beta": 108.59}, "sites": [["Pd", "2a", 0, 0, 0], ["Pd", "4i", 0.3328, 0, 0.1089], ["Pd", "4i", 0.3331, 0, 0.4438], ["Au", "4i", -0.0001, 0, 0.6671], ["Au", "4i", 0.3329, 0, 0.7802]], "relaxed_in": "r²SCAN", "starting_structure": "a calculated one from the Alexandria database"}, "ground_state": {"method": "r²SCAN", "program": "our DFT code", "energy_above_hull_meV_per_atom": 6, "magnetic_order": "none"}, "run_times": {"this_property": ["Our DFT code, r²SCAN single point with Bader charges (9 atoms, 675 k-points): 13 s on 16 vCPUs (AMD EPYC)."]}}